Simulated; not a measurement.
{"material": "amorphous Hf₆₇La₂₃Ba₁₀ oxide", "family": "amorphous high-κ oxides", "design": {"base": "Hf", "second": "Ba", "second_percent": 10, "third": "La", "third_percent": 23, "fourth": null, "fourth_percent": 0, "nitrogen": 0}, "nominal_atomic_percent": {"Ba": 3.59, "Hf": 24.06, "La": 8.26, "O": 64.09}, "method": "One cell of this glass, which learned potentials quenched from the melt and DFT then relaxed. One cell's values scatter about the glass's. Springs kept the hot anions from pairing. So fast a quench leaves more disorder than a real glass has, and the composition may really crystallise or unmix. VASP then calculated the cells in r²SCAN+rVV10 at one k-point, without spin. A cell counts as relaxed if no force is over 0.15 eV/Å. A learned potential proposes how the ions follow a strain or a field, and directions in which it slides are pinned. That can leave one cell's modulus a fifth too high. The moduli are Voigt's averages, an upper bound. Neighbours are counted within 1.32 times the cation's usual distance to its three nearest anions, and their means are over the cations. The mean bond length averages each kind of bond's median. The formation energy is from the elements' crystals and molecules, whose runs had their own cutoff and k-meshes, with no correction. The electrons' responses are plain r²SCAN's. The spectrum is of independent electrons on a finer mesh, with the empty bands raised by HSE06's shift. Tauc's line is fitted where α is 30,000 to 200,000 per cm, and no gap is given where it ends well below the cells' lowest transitions. The index is at 633 nm, from ε∞ in a finite field, with that spectrum's dispersion.", "check_against_measurements": {"summary": "Against measurements on dense films and bulk glasses of oxides and oxynitrides, this method's mean error, and its root-mean-square error in a change, were: density 1% low and 5% (45 cases); Young's modulus 18% low and 21% (29 cases); index 1% high and 3% (34 cases); dielectric constant κ 3% low and 37% (76 cases); Tauc gap 13% low and 23% (31 cases, and 1 with no value). Over amorphous materials of all sorts, they were 1% high and 2% for 50 bond lengths, and 1% high and 13% for 53 coordination numbers. No formation energy or thermal conductivity was compared.", "properties": {"density": {"bar": "met", "least_change_taken_as_resolved": "12%"}, "Young's modulus": {"bar": "missed, with an error in a change of 21% (23% among films), against a bar of 11% and 64% for predicting no change", "least_change_taken_as_resolved": "26%"}, "refractive index": {"bar": "missed, with an error in a change of 4.1% among films, against a bar of 3.5% and 19% for predicting no change", "least_change_taken_as_resolved": "7%"}, "dielectric constant κ": {"bar": "missed, with an error in a change of 37% (45% among films), against a bar of 15% and 90% for predicting no change", "least_change_taken_as_resolved": "57%"}, "Tauc gap": {"bar": "missed, with an error in a change of 23%, against a bar of 9% and 39% for predicting no change", "least_change_taken_as_resolved": "26%"}, "mean bond length": {"bar": "missed, with an error in a change of 2.7% among films, against a bar of 2% and 22% for predicting no change", "least_change_taken_as_resolved": "4%"}, "mean coordination number": {"bar": "missed, with an error in a change of 13% (15% among films), against a bar of 10% and 69% for predicting no change", "least_change_taken_as_resolved": "17%"}}}, "atoms_in_the_cell": {"Ba": 4, "Hf": 23, "La": 8, "O": 62}, "density_g_per_cm3": 8.123, "youngs_modulus_gpa": 102.834, "mean_coordination": 6.8, "mean_bond_length_angstrom": 2.314, "formation_energy_ev_per_atom": -3.703, "bulk_modulus_gpa": 95.607, "shear_modulus_gpa": 38.931, "failures": [], "structure_from_the_learned_potential": {"cubic_cell_side_angstrom": 11.162, "positions_angstrom": {"Ba": [[10.996, 0.979, 7.544], [9.505, 0.061, 0.056], [4.252, 2.746, 2.538], [5.406, 10.231, 6.959]], "Hf": [[8.738, 7.781, 1.064], [8.277, 1.365, 4.906], [7.832, 7.409, 4.481], [3.112, 8.811, 10.421], [7.122, 2.588, 0.013], [7.704, 5.595, 9.984], [5.647, 6.285, 7.37], [8.469, 4.456, 2.307], [10.264, 10.236, 3.955], [2.634, 5.945, 8.94], [2.051, 2.479, 10.809], [1.765, 10.803, 1.967], [7.168, 4.298, 5.094], [10.494, 4.298, 11.069], [6.558, 8.732, 10.174], [7.412, 2.363, 7.908], [2.697, 10.976, 4.809], [5.885, 6.072, 1.861], [4.557, 3.483, 9.14], [10.96, 8.122, 9.855], [2.266, 5.591, 0.925], [4.564, 2.722, 6.109], [2.24, 4.994, 5.985]], "La": [[9.944, 5.321, 7.146], [10.987, 6.467, 3.745], [6.143, 10.208, 2.443], [3.326, 7.833, 3.572], [1.43, 8.667, 6.761], [8.788, 8.919, 7.341], [4.758, 0.415, 10.217], [0.137, 2.634, 3.379]], "O": [[3.503, 6.47, 7.074], [10.966, 0.216, 2.223], [3.406, 9.155, 5.464], [7.88, 6.537, 2.473], [8.029, 0.706, 6.852], [8.518, 7.87, 10.001], [2.029, 1.213, 3.463], [4.758, 5.488, 9.029], [0.537, 4.348, 5.079], [9.363, 8.472, 3.208], [8.128, 1.685, 9.63], [9.106, 5.811, 0.386], [4.904, 9.346, 0.144], [1.156, 5.272, 7.712], [6.499, 6.865, 0.075], [5.844, 8.002, 8.406], [10.474, 8.478, 0.619], [6.509, 0.985, 1.082], [3.557, 9.993, 8.947], [10.433, 9.703, 5.891], [0.153, 2.518, 10.338], [1.738, 7.872, 9.064], [10.621, 9.9, 9.096], [9.414, 4.532, 9.397], [7.613, 6.059, 8.026], [7.591, 9.395, 0.856], [3.567, 3.904, 4.825], [1.13, 9.668, 3.742], [9.344, 7.237, 5.752], [6.421, 4.506, 3.203], [3.117, 1.84, 9.296], [6.383, 2.354, 5.018], [4.232, 0.902, 5.364], [5.668, 7.823, 2.913], [1.728, 9.576, 0.374], [8.192, 10.986, 3.691], [3.305, 3.696, 7.396], [3.273, 6.833, 10.797], [8.544, 3.326, 6.493], [3.601, 10.189, 2.866], [6.93, 4.489, 0.772], [8.782, 5.305, 4.377], [5.433, 1.84, 7.969], [1.699, 6.812, 5.125], [1.661, 10.981, 6.459], [1.581, 6.823, 2.277], [10.294, 1.053, 4.883], [10.426, 7.375, 8.105], [2.839, 4.291, 10.19], [4.0, 5.5, 2.025], [1.772, 3.646, 1.38], [0.682, 5.793, 10.674], [8.994, 2.986, 0.838], [8.653, 2.89, 3.618], [10.531, 4.654, 2.185], [5.941, 4.149, 6.829], [6.735, 3.786, 9.403], [6.718, 10.451, 9.31], [4.993, 2.715, 10.975], [6.399, 6.233, 5.414], [2.739, 0.98, 0.775], [7.212, 8.935, 5.542]]}}, "structure_relaxed_by_dft": {"cubic_cell_side_angstrom": 11.137, "positions_angstrom": {"Ba": [[10.855, 0.994, 7.597], [9.51, 11.124, 0.021], [4.336, 2.663, 2.557], [5.414, 10.224, 6.936]], "Hf": [[8.75, 7.731, 1.094], [8.229, 1.356, 4.893], [7.835, 7.376, 4.475], [3.099, 8.8, 10.406], [7.176, 2.56, 0.013], [7.75, 5.559, 9.954], [5.668, 6.271, 7.348], [8.428, 4.486, 2.314], [10.225, 10.231, 3.947], [2.681, 5.93, 8.907], [1.992, 2.464, 10.672], [1.769, 10.864, 1.985], [7.138, 4.283, 5.067], [10.541, 4.258, 11.132], [6.563, 8.681, 10.162], [7.409, 2.36, 7.887], [2.634, 11.025, 4.844], [5.799, 6.013, 1.796], [4.595, 3.488, 9.141], [10.941, 7.969, 9.858], [2.241, 5.585, 0.891], [4.556, 2.727, 6.122], [2.262, 5.003, 5.985]], "La": [[9.962, 5.263, 7.127], [10.986, 6.474, 3.795], [6.115, 10.156, 2.415], [3.265, 7.908, 3.615], [1.401, 8.73, 6.833], [8.771, 8.841, 7.362], [4.769, 0.412, 10.182], [0.058, 2.65, 3.376]], "O": [[3.54, 6.466, 7.053], [10.927, 0.246, 2.216], [3.361, 9.223, 5.503], [7.756, 6.549, 2.471], [7.985, 0.682, 6.828], [8.546, 7.793, 9.99], [2.005, 1.304, 3.471], [4.794, 5.492, 9.025], [0.54, 4.346, 5.098], [9.351, 8.416, 3.194], [8.166, 1.671, 9.596], [9.11, 5.769, 0.442], [4.906, 9.329, 0.12], [1.192, 5.233, 7.72], [6.483, 6.811, 0.037], [5.906, 7.994, 8.353], [10.469, 8.48, 0.621], [6.53, 0.959, 1.075], [3.541, 9.967, 8.913], [10.387, 9.655, 5.858], [0.109, 2.468, 10.142], [1.76, 7.845, 9.06], [10.634, 9.794, 9.055], [9.458, 4.542, 9.403], [7.636, 6.028, 7.991], [7.581, 9.325, 0.85], [3.581, 3.913, 4.827], [1.136, 9.707, 3.74], [9.331, 7.191, 5.749], [6.37, 4.501, 3.187], [3.15, 1.844, 9.231], [6.335, 2.341, 4.998], [4.201, 0.917, 5.404], [5.474, 7.762, 2.803], [1.779, 9.605, 0.424], [8.157, 10.938, 3.681], [3.337, 3.742, 7.413], [3.29, 6.826, 10.796], [8.542, 3.283, 6.444], [3.606, 10.275, 2.886], [6.945, 4.458, 0.766], [8.734, 5.307, 4.351], [5.441, 1.833, 7.967], [1.693, 6.83, 5.176], [1.584, 11.052, 6.476], [1.635, 6.79, 2.306], [10.238, 1.043, 4.868], [10.447, 7.317, 8.054], [2.852, 4.28, 10.177], [3.973, 5.218, 1.877], [1.345, 3.714, 1.111], [0.642, 5.911, 10.641], [9.051, 2.986, 0.864], [8.576, 2.893, 3.607], [10.465, 4.73, 2.271], [5.972, 4.119, 6.845], [6.768, 3.764, 9.386], [6.741, 10.415, 9.314], [5.055, 2.683, 10.944], [6.368, 6.208, 5.388], [2.707, 1.081, 0.778], [7.171, 8.897, 5.514]]}}, "run_times": ["melt and quench on the learned potential PET-MAD-S 1.6 (with VASP's single points, to correct its pressure), 6 runs (97 to 100 atoms): 8,253 to 9,124 s each on 4 vCPUs (AMD EPYC).", "r²SCAN+rVV10 relaxation in VASP, 6 runs (97 to 100 atoms): 469 to 2,163 s each on 16 vCPUs (AMD EPYC, Intel Xeon).", "r²SCAN response to a field in VASP, 4 runs (98 to 100 atoms): 1,581 to 5,812 s each on 16 vCPUs (AMD EPYC, Intel Xeon).", "r²SCAN+rVV10 force constants in VASP, 4 runs (98 to 100 atoms): 1,235 to 1,887 s each on 16 vCPUs (AMD EPYC).", "r²SCAN+rVV10 elastic constants in VASP, 6 runs (97 to 100 atoms): 2,081 to 6,362 s each on 16 vCPUs (AMD EPYC).", "HSE06 levels in VASP, 4 runs (98 to 100 atoms): 406 to 781 s each on 16 vCPUs (AMD EPYC).", "r²SCAN optical spectrum in VASP, 4 runs (98 to 100 atoms): 1,144 to 1,512 s each on 16 vCPUs (AMD EPYC, Intel Xeon)."]}